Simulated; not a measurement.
{"formula": "La2Fe2O3S2", "space_group": "I4/mmm", "property": "infrared spectrum", "method": {"name": "r²SCAN, from the harmonic vibrations at Γ and the Born charges, with those charges from Berry phases, and with the electronic permittivity in HSE06", "program": "dft", "known_error": "In our tests of r²SCAN on 200 measured infrared and Raman lines of 41 crystals, half of the frequencies were within 1.6% and nine in ten within 7%, soft ones worst, but no intensity was compared with a measurement; none of those tests was on a magnet."}, "notes": ["In our tests HSE06's electronic permittivity was 5% below the measured one in MnO, and 7 to 25% below PBEsol+U's in four oxides.", "By symmetry, the optical modes are 2A1g + B1g + 3Eg, seen in Raman spectra alone; 4A2u + 5Eu, seen in infrared spectra alone; and B2u, seen in neither.", "Only a few kinds of bond are examined in naming a mode's motion, so it may also stretch others.", "The magnetic order has less symmetry than the atoms, and the modes are averaged over its domains, so any splitting that it causes is left out.", "The lines are at their harmonic, transverse frequencies. Stability away from Γ wasn't calculated. Intensities are areas, averaged over directions and for a mole of the formula as it's written. A relative one has the largest as 100, and is null where symmetry forbids the line. Brackets give the direction of the field that is absorbed. Only the main shares of the kinetic energy are given.", "The remaining notes are on the crystal's structure and ground state.", "r²SCAN can choose the wrong magnetic order, or give one to a crystal that really has none.", "r²SCAN puts the magnetic metals Cr, Fe and Co too low in energy beside many of their compounds, so this crystal's energy above the hull may be too high."], "caution": "The crystal's structure or ground state is in some doubt; see the notes after the results.", "values": {"infrared_active_lines": 9, "strongest_line_cm-1": 309, "its_intensity_km_per_mol": 2373, "total_intensity_km_per_mol": 7609, "highest_polar_longitudinal_frequency_cm-1": 561, "lines": [{"frequency_cm-1": 67, "symmetry": "Eu (⊥ c)", "relative_intensity": 0, "raman_active": false, "kinetic_energy": "Fe 53%, La 33%"}, {"frequency_cm-1": 74, "symmetry": "A2u (∥ c)", "relative_intensity": 8, "raman_active": false, "kinetic_energy": "La 36%, Fe 28%, O 23%"}, {"frequency_cm-1": 86, "symmetry": "B2u", "relative_intensity": null, "raman_active": false, "kinetic_energy": "Fe 100%"}, {"frequency_cm-1": 118, "symmetry": "Eg", "relative_intensity": null, "raman_active": true, "kinetic_energy": "La 99%"}, {"frequency_cm-1": 143, "symmetry": "Eu (⊥ c)", "relative_intensity": 53, "raman_active": false, "kinetic_energy": "Fe 66%, S 25%"}, {"frequency_cm-1": 176, "symmetry": "Eg", "relative_intensity": null, "raman_active": true, "kinetic_energy": "S 99%"}, {"frequency_cm-1": 195, "symmetry": "A1g", "relative_intensity": null, "raman_active": true, "kinetic_energy": "La 95%"}, {"frequency_cm-1": 196, "symmetry": "Eu (⊥ c)", "relative_intensity": 29, "raman_active": false, "kinetic_energy": "S 51%, Fe 47%"}, {"frequency_cm-1": 207, "symmetry": "A2u (∥ c)", "relative_intensity": 26, "raman_active": false, "kinetic_energy": "S 52%, Fe 41%"}, {"frequency_cm-1": 252, "symmetry": "A2u (∥ c)", "relative_intensity": 1, "raman_active": false, "kinetic_energy": "O 72%, S 18%"}, {"frequency_cm-1": 285, "symmetry": "A1g", "relative_intensity": null, "raman_active": true, "kinetic_energy": "S 95%"}, {"frequency_cm-1": 308, "symmetry": "B1g", "relative_intensity": null, "raman_active": true, "kinetic_energy": "O 100%"}, {"frequency_cm-1": 309, "symmetry": "Eu (⊥ c)", "relative_intensity": 100, "raman_active": false, "kinetic_energy": "O 91%"}, {"frequency_cm-1": 445, "symmetry": "Eg", "relative_intensity": null, "raman_active": true, "kinetic_energy": "O 100%"}, {"frequency_cm-1": 461, "symmetry": "Eu (⊥ c)", "relative_intensity": 58, "raman_active": false, "kinetic_energy": "O 86%", "motion": "stretches Fe–O"}, {"frequency_cm-1": 474, "symmetry": "A2u (∥ c)", "relative_intensity": 45, "raman_active": false, "kinetic_energy": "O 88%"}]}, "structure": {"cell": {"a": 4.027, "c": 18.016}, "sites": [["La", "4e", 0, 0, 0.1809], ["Fe", "4c", 0, 0.5, 0], ["O", "2a", 0, 0, 0], ["O", "4d", 0, 0.5, 0.25], ["S", "4e", 0, 0, 0.408]], "relaxed_in": "r²SCAN", "starting_structure": "a calculated one from the Open Quantum Materials Database"}, "ground_state": {"method": "r²SCAN", "program": "dft", "energy_above_hull_meV_per_atom": 30, "magnetic_order": "antiferromagnetic"}, "notes_on_the_results": {"notes": ["The Born charges, as means over directions and each element's atoms, are 4.53 for La, 2.21 for Fe, −3.03 for O and −2.20 for S. A line's dipole needn't follow from the mean Born charges, since their principal values run from 1.08 to 3.07 for Fe and from −3.66 to −1.27 for O.", "The remaining notes are on the crystal's structure and ground state.", "Without a U, the gap in r²SCAN of a compound with moments on an open d shell can be several times too narrow."]}, "run_times": {"this_property": ["r²SCAN finite-difference Γ-point phonons with their ground state (36 atoms, 75 k-points, spin-polarised): 2.1 h on 16 vCPUs (AMD EPYC).", "r²SCAN single point with Berry-phase polarisation, 35 runs (36 atoms, 100 k-points, spin-polarised): 6.2 to 22 min each on 16 vCPUs (AMD EPYC), summing to 6.8 h.", "HSE06 single point (36 atoms, 18 k-points, spin-polarised): 1.8 min on 16 vCPUs (AMD EPYC).", "HSE06 DFPT permittivity and Born charges with their ground state (36 atoms, 18 k-points, spin-polarised): 55 min on 32 vCPUs (AMD EPYC).", "Together these used 172 vCPU-hours."]}}